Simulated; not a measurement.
{"formula": "TlCuTe", "space_group": "P-6m2", "property": "orbital make-up of the electronic states", "method": {"name": "r²SCAN+rVV10, with Löwdin's projections of the states", "program": "our DFT code", "known_error": "In our tests on 61 crystals, our DFT code and VASP agreed within 0.05 eV on a centre and 1 point on a share nine times in ten, but another choice of orbitals often changes a share by 10 to 60% of itself, and typically moves a centre by 0.1 eV, or by 0.3 for an early metal's d and 0.7 for a metal's p."}, "notes": ["Our DFT code projects the states on free atoms' orbitals, made orthogonal by Löwdin's method, and our own script averages over energy, so counts and shares are approximate.", "A shell's centre is the mean energy of the middle 80% of its filled states, over all its element's atoms, and its marks are the means around their 10% and 90% points. Its count includes its share of the bonds, so a formally empty shell has one too.", "Energies are from the Fermi level, and states are counted down to −12 eV, or −17 for Tl 6s, Tl 6p, Te 5s and Te 5p. A shell may have gaps between its marks, so its centre is a mean and needn't be a level. Weight in a distant band can pull a mark far out, and the centre too.", "Densities of states are of both spins, and are converged to about 5%, except beside narrow peaks and in dips. Those at the Fermi level are averaged over about 0.1 eV, so beside a steep edge they take in its tail.", "The rest of the states lies in shells that aren't named, such as most elements' outer s, or in no orbital, as between the atoms. Most metals' empty p shells aren't projected on, so their neighbours' counts and shares take in part of that weight.", "These states are calculated without spin–orbit coupling, which would split Te 5p and Tl 6p.", "The remaining notes are on the crystal's structure and ground state.", "r²SCAN+rVV10 puts Cu's and Ag's filled d levels too high, so such a compound's gap is typically 0.6 to 1.1 eV too narrow, and can close."], "values": {"filled_shells": {"Tl 6s": {"electrons_per_atom": 1.9, "centre_eV": -5.34, "lower_mark_eV": -6.8, "upper_mark_eV": -1.7}, "Tl 6p": {"electrons_per_atom": 1.2, "centre_eV": null, "lower_mark_eV": null, "upper_mark_eV": -1.3}, "Cu 3d": {"electrons_per_atom": 9.8, "centre_eV": -2.57, "lower_mark_eV": -3.7, "upper_mark_eV": -1.6}, "Te 5s": {"electrons_per_atom": 1.7, "centre_eV": -11.66, "lower_mark_eV": -12.2, "upper_mark_eV": -7.9}, "Te 5p": {"electrons_per_atom": 4.5, "centre_eV": -3.08, "lower_mark_eV": -5.8, "upper_mark_eV": -0.9}}, "states_at_the_fermi_level_per_eV_per_atom": 0.16, "mean_states_per_eV_per_atom_in_ranges_from_the_fermi_level": {"−1.5 to 0 eV": 0.49, "−0.3 to 0 eV": 0.21, "0 to 0.3 eV": 0.074, "0 to 1.5 eV": 0.17}, "shares_at_the_fermi_level_percent": {"Te 5p": 48, "Cu 3d": 25, "Tl 6p": 18, "Tl 6s": 3, "the rest": 5}, "states_at_the_fermi_level_per_eV_per_atom_of_its_element": {"Tl 6s": 0.015, "Tl 6p": 0.09, "Cu 3d": 0.12, "Te 5s": 0.0, "Te 5p": 0.24}}, "structure": {"cell": {"a": 4.371, "c": 4.938}, "sites": [["Tl", "1a", 0, 0, 0], ["Cu", "1d", "1/3", "2/3", 0.5], ["Te", "1f", "2/3", "1/3", 0.5]], "relaxed_in": "r²SCAN+rVV10", "starting_structure": "a calculated one from the Alexandria database"}, "ground_state": {"method": "r²SCAN+rVV10", "program": "our DFT code", "energy_above_hull_meV_per_atom": 50, "magnetic_order": "none"}, "notes_on_the_results": {"notes": ["Part of Tl 6p lies far down, among the s bands, which pull its lower mark down to −11.2 eV, and can pull its centre too, which comes out at −3.93 eV, so neither is given as a value.", "Within 1.5 eV of the Fermi level the density of states, per eV and atom and averaged over about 0.1 eV, is highest (0.89) at the lower end of that range. Within 1.5 eV of the Fermi level it is lowest (0.050) at +0.25 eV."]}, "run_times": {"this_property": ["Our DFT code, r²SCAN+rVV10 single point with density of states (3 atoms, 567 k-points, 3,757-point k-mesh for the density of states): 39 s on 4 vCPUs (Intel Xeon)."]}}